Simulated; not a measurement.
{"formula": "Sc2MgInC", "space_group": "P4/mmm", "property": "Bader charges", "method": {"name": "r²SCAN, with Bader's analysis of the density", "program": "our DFT code", "known_error": "In our tests on over 100 crystals, our DFT code's and VASP's mean charges of an element differed by 0.01 e in the median, and by about 0.3 e at most, in perchlorates, where our DFT code's match a calculation with all the electrons."}, "notes": ["A Bader charge is not an oxidation state: in a salt it's usually smaller, and in an alloy it also counts how the atoms share the space.", "Our own script averages the atoms' charges, and gives any maximum of the density on a bond between two like atoms of a non-metal or metalloid to those atoms.", "Electrons between the atoms, as in an electride, count as an atom's unless the density has a maximum there."], "structure": {"cell": {"a": 4.534, "c": 4.46}, "sites": [["Sc", "2e", 0, 0.5, 0.5], ["Mg", "1a", 0, 0, 0], ["In", "1c", 0.5, 0.5, 0], ["C", "1b", 0, 0, 0.5]], "relaxed_in": "r²SCAN", "starting_structure": "a calculated one from the Alexandria database"}, "values": {"mean_charges_e": {"Sc": 1.56, "Mg": 1.58, "In": -2.14, "C": -2.54}, "mean_basin_volumes_Å3": {"Sc": 11.9, "Mg": 6.2, "In": 41.0, "C": 20.7}}, "ground_state": {"method": "r²SCAN", "program": "our DFT code", "energy_above_hull_meV_per_atom": 59, "magnetic_order": "none"}, "run_times": {"this_property": ["Our DFT code, r²SCAN single point with Bader charges (5 atoms, 972 k-points): 13 s on 4 vCPUs (Intel Xeon)."]}}